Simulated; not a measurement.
{"formula": "Ag3GaAl2", "space_group": "Pmmn", "property": "plasma frequency and Fermi velocity", "method": {"name": "r²SCAN", "program": "The DFT code and BoltzTraP2 26.3.1", "known_error": "In our tests on 28 metals, its plasma frequencies missed the measured ones by 13% in the median and were mostly too high, most of all in the magnets Fe and FeSn, at 1.7 and 2.6 times the measured."}, "notes": ["BoltzTraP2 interpolated the bands from 8580 irreducible k-points. The sums over the Fermi surface are at 300 K, without spin–orbit coupling. The plasma frequency is Drude's, unscreened. All electrons are taken to have one mean free path λ, which isn't calculated. Correlations that make electrons heavier are left out."], "structure": {"origin_choice": 2, "cell": {"a": 4.74, "b": 8.713, "c": 4.796}, "sites": [["Ag", "2a", 0.25, 0.25, 0.0918], ["Ag", "4e", 0.25, 0.5796, 0.1076], ["Ga", "2b", 0.25, 0.75, 0.5985], ["Al", "4e", 0.25, 0.0852, 0.5925]], "relaxed_in": "r²SCAN", "starting_structure": "a calculated one from the Alexandria database"}, "values": {"plasma_frequency_eV": 5.8, "rms_fermi_velocity_1e5_m_per_s": 9.51, "resistivity_times_mean_free_path_1e-16_ohm_m2": 14.7, "lowest_plasma_frequency_eV": 5.25, "highest_plasma_frequency_eV": 6.32, "resistivity_times_mean_free_path_along_best_axis_1e-16_ohm_m2": 13.1, "resistivity_times_mean_free_path_along_worst_axis_1e-16_ohm_m2": 16.7}, "ground_state": {"method": "r²SCAN", "program": "dft", "energy_above_hull_meV_per_atom": 25, "magnetic_order": "none"}, "notes_on_the_results": {"notes": ["The plasma frequency is 6.32 eV along a, 5.78 along b and 5.25 along c, with a root mean square of 5.80. On their own k-mesh, these sums have 0.24 states per eV and atom at the Fermi level.", "The resistivity times λ is 13.1 × 10⁻¹⁶ Ω m² along a, 14.5 along b and 16.7 along c, with a harmonic mean of 14.7."]}, "run_times": {"this_property": ["r²SCAN single point with band energies, 24 runs (12 atoms, 216 k-points): from 9 s (bands at 80 k-points) to 30 s (bands at 784 k-points) on 16 vCPUs (AMD EPYC), summing to 8.1 min.", "BoltzTraP2, band interpolation and Boltzmann transport, 5 runs (12 atoms, 9 bands): from 10 s (80 irreducible k-points) to 77 s (3,136 irreducible k-points) on 4 vCPUs (AMD EPYC), summing to 2.2 min.", "BoltzTraP2, band interpolation and Boltzmann transport (12 atoms, 9 bands, 8,580 irreducible k-points): 4.9 min on 32 vCPUs (AMD EPYC).", "Together these used 4.9 vCPU-hours."]}}